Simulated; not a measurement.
{"formula": "BaB2Se6", "space_group": "Cmce", "property": "point defect", "of": {"defect": "Ba vacancy"}, "method": {"name": "HSE06 supercell at one k-point, with the atoms held where r²SCAN left them after a search in PBEsol, and corrected for its size", "program": "VASP 6.6.1, with our DFT code for the band gap and the permittivities, and pydefect 0.10.1 for the correction"}, "notes": ["Each charge's spin was chosen at a k-point that splits degenerate levels, and in PBEsol unless another came close there, so a higher one may be the true one.", "The remaining notes are on the crystal's structure and ground state.", "The gap in r²SCAN is typically 20 to 30% too narrow, by our tests."], "caution": "Some of these results are doubtful; see the notes after them.", "structure": {"cell": {"a": 11.398, "b": 7.715, "c": 10.515}, "sites": [["Ba", "4a", 0, 0, 0], ["B", "8d", 0.3867, 0, 0], ["Se", "8f", 0, 0.0993, 0.3634], ["Se", "16g", 0.208, 0.1853, 0.5921]], "relaxed_in": "r²SCAN", "starting_structure": "a measured one from the Crystallography Open Database"}, "values": {"host_band_gap_eV": 2.71, "stable_charges": null, "transition_levels": [{"charges": "0/-2", "above_valence_band_eV": null, "below_conduction_band_eV": null}]}, "ground_state": {"method": "r²SCAN", "program": "our DFT code", "energy_above_hull_meV_per_atom": 4, "magnetic_order": "none"}, "notes_on_the_results": {"notes": ["Charges from +2 to −2 were calculated, in a supercell of 54 atoms whose images lie 10.5 Å apart. There, at one mean-value k-point, away from Γ, VASP relaxed 14 defect structures with PBEsol, and then, with r²SCAN, the best at each charge that the defect held. A relaxation stops, often at its first step in the second functional, once it is predicted to gain under 4 meV more in the first or 8 meV in the second, and that gain is counted. One that runs out of steps may have up to 50 meV left. The size correction (after Kumagai and Oba) uses a static permittivity taken as 10.9 to 18.0 by axis. In our DFT code's perturbation theory with r²SCAN a polar vibration is too near zero in frequency to fix the permittivity, and that vibration is taken as real and very soft.", "VASP then ran HSE06 on four of the defect's structures and on the perfect cell, with the atoms held. Those are the states that were stable in r²SCAN or might become so, and the hybrid hasn't tested any other charge. The valence-band top is the perfect cell's highest level, moved by r²SCAN's step from its k-point to the true top, and the gap of 2.7 eV is HSE06's by our DFT code.", "A carrier is widely spread in the hybrid. In so small a cell its exchange with itself and the size correction then make its level too deep, so that isn't settled.", "A charge of +1 isn't counted, since its last carriers are probably the band's own, which only so small a cell holds near the defect.", "As the Fermi level rises through the gap, the defect's charge seems to go from +1 to 0, then −2. (+1/0) isn't settled, and came out 0.02 eV above the valence-band top and 2.69 eV below the conduction-band bottom. (0/−2) isn't settled: at a charge of −1, its hole might trap itself in so polar a crystal, and no distortion that would trap it was calculated. Whatever that state's energy, the charges 0 and −2 cross 0.52 eV above the valence-band top and 2.19 eV below the conduction-band bottom. The charge of 0 may not be stable at all, since the state at a charge of −1 may lie lower.", "Counting from the valence-band top, the study from r²SCAN's energies, in the same gap, has (0/−2) unsettled at 0.61 eV.", "At a charge of 0, with two unpaired electrons and 64% of the atoms' spin on four Se, its 12 nearest Se (at first 3.41 to 3.90 Å away) move by up to 0.1 Å outwards and 0.2 Å inwards, and its 4 nearest B (at first 4.07 Å away) move by under 0.05 Å on average. At a charge of +1, with one unpaired electron and 60% of the atoms' spin on four Se, its 12 nearest Se (at first 3.41 to 3.90 Å away) move by up to 0.1 Å outwards and 0.3 Å inwards, and its 4 nearest B (at first 4.07 Å away) move by under 0.05 Å on average. At a charge of −2, its 12 nearest Se (at first 3.41 to 3.90 Å away) move by up to 0.2 Å outwards and 0.2 Å inwards, and its 4 nearest B (at first 4.07 Å away) move about 0.05 Å inwards.", "At a charge of +1 a carrier has a wide orbital, which in so small a cell gains up to 0.09 eV too much by exchange with itself, so it may be bound that much less.", "The study in r²SCAN has these doubts, which the hybrid hasn't tested. Two or more of the vacancy's holes can bond the anions around it in many ways, and the search began from few of those. In our tests on cations' vacancies a wider one lowered some states by over 1 eV, and changed the stable charges of 25 of 38, mostly by adding a positive one low in the gap. So at the charges that hold that many holes the energy may be too high, and a stable charge or a level may be missing or wrong.", "HSE06 often makes so wide a gap too narrow, by a few tenths of an eV or, in the widest, by over 2 eV, so levels may lie further from one edge or both than is given, and one just inside the true gap may be missed."], "on_the_method": {"known_error": "This sort of defect wasn't checked systematically, but donors' levels deeper than 0.1 eV were 0.3 eV from measured ones on average, and anion vacancies' 0.5 eV."}}, "run_times": {"this_property": ["Our DFT code, r²SCAN single point, 2 runs (18 atoms): 11 s (24 k-points) and 25 s (96 k-points) on 4 vCPUs (AMD EPYC).", "Our DFT code, HSE06 single point with band energies (18 atoms, 24 k-points, bands at 3 k-points): 4.5 min on 16 vCPUs (AMD EPYC).", "Our DFT code, r²SCAN single point with band energies (18 atoms, 63 k-points, bands at 4 k-points): 19 s on 4 vCPUs (AMD EPYC).", "Our DFT code, r²SCAN DFPT Γ-point phonons, permittivity and Born charges with their ground state (18 atoms, 32 k-points, further k-points of its own for the field's response): 1.8 min on 16 vCPUs (AMD EPYC).", "Our DFT code, r²SCAN DFPT Γ-point phonons with their ground state (18 atoms, 144 k-points): 2.5 min on 16 vCPUs (AMD EPYC).", "pydefect, finite-size charge corrections, 18 runs: 2 to 3 s each on 4 vCPUs, summing to 37 s.", "Its runs, timed or not, include those on the perfect crystal, and the semilocal search for the defect's structures."]}}